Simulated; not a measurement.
{"formula": "BaGe2O5", "space_group": "Cmce", "property": "elastic stiffness", "method": {"name": "r²SCAN, from the stresses under strains of about 1% with the atoms relaxed, at 0 K", "program": "dft", "known_error": "In our tests of r²SCAN on semiconductors and insulators without moments, the bulk modulus was typically 6% from the measured one (167 crystals), and the shear modulus 4%, mostly too high (57)."}, "notes": ["The constants are the independent ones, in Voigt's notation, with x along a and y in the plane of a and b.", "The first three moduli are a polycrystal's, as Hill's means of Reuss's and Voigt's bounds, and they give the sound speeds and the Debye temperature. The hydrostatic bulk modulus is a single crystal's, in the limit of zero pressure. The minimum conductivity is Cahill's estimate of what vibrations alone would carry in the same solid fully disordered, at high temperature, and isn't the crystal's.", "An elastically stable crystal can still have unstable vibrations.", "The remaining notes are on the crystal's structure and ground state.", "The measured crystal that matches it was made under high pressure, and may be only metastable at normal pressure.", "The gap in r²SCAN is typically 20 to 30% too narrow, by our tests."], "structure": {"cell": {"a": 5.546, "b": 9.874, "c": 14.358}, "sites": [["Ba", "8f", 0, 0.1627, 0.0807], ["Ge", "8f", 0, -0.0043, 0.3591], ["Ge", "8f", 0, 0.1723, 0.8176], ["O", "8e", 0.25, 0.2535, 0.25], ["O", "8f", 0, -0.0057, 0.2386], ["O", "8f", 0, 0.1674, 0.3989], ["O", "16g", 0.2437, 0.0905, 0.9063]], "relaxed_in": "r²SCAN", "starting_structure": "a measured one from the Crystallography Open Database"}, "values": {"bulk_modulus_GPa": 113, "shear_modulus_GPa": 62.8, "young_modulus_GPa": 159, "poisson_ratio": 0.27, "elastically_stable": true, "elastic_constants_GPa": {"C11": 311, "C12": 85.3, "C13": 49.2, "C22": 266, "C23": 47.5, "C33": 147, "C44": 38.7, "C55": 42.2, "C66": 78.1}, "density_g_per_cm3": 6.13, "hydrostatic_bulk_modulus_GPa": 106, "bulk_modulus_bounds_GPa": [106, 121], "shear_modulus_bounds_GPa": [57.6, 67.9], "universal_anisotropy_index": 1.0, "bulk_over_shear_modulus": 1.8, "young_moduli_along_x_y_z_GPa": [275, 235, 134], "linear_compressibilities_along_x_y_z_per_TPa": [1.74, 2.21, 5.53], "longitudinal_sound_speed_km_per_s": 5.67, "transverse_sound_speed_km_per_s": 3.2, "mean_sound_speed_km_per_s": 3.56, "debye_temperature_K": 459, "minimum_lattice_thermal_conductivity_W_per_m_K": 1.3}, "ground_state": {"method": "r²SCAN", "program": "dft", "energy_above_hull_meV_per_atom": 29, "magnetic_order": "none"}, "run_times": {"this_property": ["r²SCAN relaxation in a fixed cell for the elastic constants, 7 runs (32 atoms, 48 k-points): from 20 s (3 steps) to 2.4 min (7 steps) on 16 vCPUs, summing to 12 min."]}}